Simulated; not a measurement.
{"formula": "Li3Mg4Cu", "space_group": "P4/mmm", "property": "electric field gradients and quadrupole couplings", "method": {"name": "r²SCAN", "program": "dft", "known_error": "In our tests on 74 crystals, 83 quadrupole couplings of various elements lay typically 10% from the measured ones, and within 25% four times in five, though small ones can be far off."}, "notes": ["The gradients are for atoms at rest. Vzz is the tensor's principal value of largest size. A coupling is the size of eQVzz/h, for the isotope's tabulated quadrupole moment Q (Stone, IAEA, INDC(NDS)-0833, 2021). A site's number counts its element's sites in the structure's order."], "caution": "Some of these results are doubtful; see the notes after them.", "structure": {"cell": {"a": 3.249, "c": 14.181}, "sites": [["Li", "1a", 0, 0, 0], ["Li", "2g", 0, 0, 0.2633], ["Mg", "2h", 0.5, 0.5, 0.1312], ["Mg", "2h", 0.5, 0.5, 0.3945], ["Cu", "1b", 0, 0, 0.5]], "relaxed_in": "r²SCAN", "starting_structure": "a calculated one from the Alexandria database"}, "values": {"sites": {"Li1": {"Vzz_1e21_V_per_m2": 0.0}, "Li2": {"Vzz_1e21_V_per_m2": 0.01}, "Mg1": {"Vzz_1e21_V_per_m2": 0.09, "asymmetry": 0.0, "isotope": "25Mg", "quadrupole_coupling_size_MHz": 0.413, "highest_NQR_line_MHz": 0.124}, "Mg2": {"Vzz_1e21_V_per_m2": 0.27, "asymmetry": 0.0, "isotope": "25Mg", "quadrupole_coupling_size_MHz": 1.32, "highest_NQR_line_MHz": 0.396}, "Cu": {"Vzz_1e21_V_per_m2": 0.2, "asymmetry": 0.0, "Vzz_axis": "along c", "isotope": "63Cu", "quadrupole_coupling_size_MHz": 1.04, "highest_NQR_line_MHz": 0.521}}}, "ground_state": {"method": "r²SCAN", "program": "dft", "energy_above_hull_meV_per_atom": 16, "magnetic_order": "none"}, "notes_on_the_results": {"notes": ["By Löwdin's projections, Cu's d orbitals hold 9.87 electrons, and dxy + dx²−y² − (dxz + dyz)/2 − dz² is 0.00, with z along the axis of Vzz. These counts move charge from anions to cations, so they compare only between sites with like neighbours, and to about 0.03 electron. A positive imbalance makes Vzz more positive, but uneven p orbitals, which aren't counted, often outweigh it.", "At Li1, Vzz is under 0.005 in size, and is counted as zero.", "At Li2, Mg1 and Mg2, a coarser mesh of k-points may change the gradient by up to a quarter, or by 0.04 × 10²¹ V/m² where it is small.", "At Li2 the asymmetry comes out as 0.00, and 7Li's coupling and highest NQR line as 0.0057 and 0.0028 MHz. Only Vzz is given as a value, and it shows only that the gradient is near zero, since in a metal so small a one may be mostly the k-mesh's noise."]}, "run_times": {"this_property": ["r²SCAN single point with electric field gradients (8 atoms, 2,592 k-points): 11 s on 16 vCPUs (Intel Xeon).", "r²SCAN single point with electric field gradients (8 atoms, 1,176 k-points): 22 s on 4 vCPUs (Intel Xeon).", "r²SCAN single point (8 atoms, 576 k-points): 16 s on 4 vCPUs (Intel Xeon).", "Together these used 5.5 vCPU-minutes."]}}